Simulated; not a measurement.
{"step": "Ta(CH3OH)(CH3O)(NH2)* → Ta(CH3O)(NH2)* + CH3OH*", "face": "ε-TaN(10-11)", "about": "Part of a network of reactions for the thermal atomic layer deposition of TaN on itself. The slab was cut from the crystal at rev-vdW-DF2's lattice (a = 5.210, c = 2.913 Å), and is 9.2 Å thick, with its lowest 58% of atoms held and N outermost. In rev-vdW-DF2 it had the lowest surface energy of 12 endings with the film's own formula, of 4 low-index faces that aren't polar, each in its smallest cell. In rev-vdW-DF2's tests of this slab with Cl, CO and an adatom, a finer k-mesh than the energies' moved an energy of adsorption by up to 0.02 eV (0.7%), a wider cell (where the site was the same) by 0.006 eV (0.3%), and more held layers by 0.03 eV (1.1%), where the percentages are of those energies' mean size. Vibrations are taken on a rigid slab, so by the reduced mass the stretch of a bond to one of its N, other than H's, can be a quarter or more too low. The film is taken to be this form of the crystal, though it may grow in another, or be amorphous.", "method": "Plane-wave PAW DFT in our DFT code. rev-vdW-DF2 made the structures and vibrations, from starts that learned potentials proposed, and r²SCAN+rVV10, optB88-vdW and RPBE are single points on those structures. optB88-vdW is close kin to rev-vdW-DF2, so their agreement shows little, and RPBE has no dispersion, so it binds large fragments too weakly. A star marks what is adsorbed. Each fragment is alone in its cell on a clean face, where a film that grows is crowded and rough. Energies are electronic, with no zero-point energy unless they say so. The slab is Ta48N48, with its lowest 56 atoms held, in a cell of 1.12 nm² by 27.5 Å, with a dipole correction. Its k-mesh is 2×2 shifted for structures and 3×3 shifted for energies, which are extrapolated from a Gaussian smearing of 0.2 eV. Each energy had a search for lower electronic states. rev-vdW-DF2's also tested for a magnet, and the other methods have spin only where it found one. Wavenumbers are with the slab held still, so by the reduced mass the stretch of a bond to one of its atoms is too low, by up to about half where that atom is much the lighter. Reactants and products are each at their lowest found, and apart, from runs that aren't among those timed here. Atoms count as bonded within 1.22 times the sum of their covalent radii plus 0.1 Å, and hollows of different stacking aren't told apart.", "search": "The learned potential PET-MAD began 18 scans and 40 guesses with the bonds half made, and refined the lowest, which it also tried at 24 other places. Another learned potential climbed from 32 copies of the lowest tops. DFT tried 3 of the lowest paths, and a lower one may exist. Moves between sites and conformers are taken to be faster than the step. One calculator jumped between all these structures, which is the likely cause of any warning on its trajectory's energy.", "known_errors": ["Against 15 barriers of small molecules on Ru, Rh, Ir and NiAl, derived from measurements (three are those of functionals that match molecular beams, one of them RPBE), the mean absolute error was 0.41 eV (46% of the mean size) in rev-vdW-DF2, 0.50 (55%) in r²SCAN+rVV10, 0.35 (39%) in optB88-vdW and 0.16 (18%) in RPBE. On average rev-vdW-DF2 put the 7 from the gas 0.56 eV (77%) too low, the 5 splittings on the surface 0.29 eV (31%) too low and the 3 recombinations 0.28 eV (22%) too high. In rev-vdW-DF2, 29 differences between them of over 0.2 eV (0.87 on average) were 58% off, and 86% had the right sign. So rev-vdW-DF2 missed our pass mark (0.2 eV and 25%, with differences under 50% off and 85% right in sign). RPBE met it. Trends between faces are barely tested. No measured case had a halogen, a precursor or a large ligand, or was on Mo or a silicide.", "In all 26 whole reactions that were checked against tabulated enthalpies (of metal halides, carbonyls and RuO₄), all four methods put the way from the gaseous precursor to the film too far uphill, by a mean 1.6 to 1.9 eV a molecule (47% to 57% of the mean size). Their spread doesn't show this error, and how it's shared among the steps is unknown.", "A random 162 steps were searched again on PET-MAD alone, about three times as hard and from another seed. In rev-vdW-DF2 its top was over 0.1 eV lower (about 14% of a typical barrier) in 24, and that much higher in 11. Only 10 of the lower ones were converged saddles that lead to the products, and those were at most 0.5 eV lower.", "As a test of the program alone, VASP made r²SCAN+rVV10 single points on the same structures for 1099 steps of smaller fragments without spin. Its barriers differed from our DFT code's by a mean 0.004 eV (0.6% of their mean size), and by at most 0.03."], "outcome": "The top is a saddle that was converged on DFT's forces, with a negative curvature along its mode. DFT relaxations from its two sides gave the structures before and after it. Those could stop at 0.05 eV/Å, so either may be a shelf and no true minimum.", "top_above_the_reactants_eV": {"rev-vdW-DF2": 0.61, "r²SCAN+rVV10": 0.73, "optB88-vdW": 0.61, "RPBE": 0.27, "range": "0.46 eV, 83% of their mean size (0.12 eV without RPBE)"}, "reaction_energy_eV": {"rev-vdW-DF2": -0.38, "r²SCAN+rVV10": -0.37, "optB88-vdW": -0.38, "RPBE": -0.48, "range": "0.11 eV, 27% of their mean size (0.01 eV without RPBE)", "signs": "agree"}, "rates": {"about": "By transition-state theory, at kT/h over the highest in free energy of the top and the two sides, with no tunnelling, diffusion or count of equivalent paths. Where two fragments meet, a constant is per site, and is to be multiplied by both coverages. The adsorbate's atoms vibrate harmonically on a rigid slab, with imaginary modes and those under 50 cm⁻¹ raised to that, which understates the entropy of what is loosely bound.", "°C": [200, 300, 400], "forward": {"rev-vdW-DF2_zero_point_change_to_the_top_eV": -0.02, "rev-vdW-DF2_prefactor_over_the_top_at_300_°C_per_s": "1.3e+14", "log10_rate_constant_per_s": {"rev-vdW-DF2": [7.8, 8.9, 9.8], "r²SCAN+rVV10": [6.4, 7.8, 8.8], "optB88-vdW": [7.8, 9.0, 9.8], "RPBE": [11.4, 11.9, 12.3], "range": [5.0, 4.1, 3.5], "range_without_RPBE": [1.4, 1.2, 1.0]}}, "backward": {"rev-vdW-DF2_zero_point_change_to_the_top_eV": -0.03, "rev-vdW-DF2_prefactor_over_the_top_at_300_°C_per_s": "1.6e+13", "log10_rate_constant_per_s": {"rev-vdW-DF2": [2.9, 4.7, 6.0], "r²SCAN+rVV10": [1.8, 3.8, 5.2], "optB88-vdW": [3.0, 4.8, 6.1], "RPBE": [5.5, 6.9, 7.8], "range": [3.7, 3.1, 2.6], "range_without_RPBE": [1.2, 1.0, 0.9]}}}, "in_rev-vdW-DF2": {"apart": {"Ta(CH3OH)(CH3O)(NH2)*": "Ta to 2 N and 4 Ta; N to 1 Ta", "Ta(CH3O)(NH2)*": "Ta to 2 N and 4 Ta; N to 1 Ta", "CH3OH*": "O to 1 Ta"}, "along_the_path": {"before": {"eV_against_the_top_on_the_structures_mesh": -0.59, "parting_Ta1–O6_Å": 2.27, "bonded": "Ta to 2 N and 4 Ta; N to 1 Ta"}, "top": {"eV_against_the_top_on_the_structures_mesh": 0.0, "parting_Ta1–O6_Å": 3.65, "bonded": "Ta to 2 N and 4 Ta; N to 1 Ta"}, "after": {"eV_against_the_top_on_the_structures_mesh": -0.87, "parting_Ta1–O6_Å": 5.42, "bonded": "Ta to 2 N and 4 Ta; O to 1 Ta; N to 1 Ta"}}, "at_the_top": {"bonds_to_the_slab_Å": {"Ta1–N(s)": [1.99, 2.13], "Ta1–Ta(s)": [2.8, 3.12, 3.18, 3.45], "N13–Ta(s)": [2.17]}, "own_bonds_Å": {"C2–O6": 1.43, "Ta1–O12": 1.89, "C8–O12": 1.4, "Ta1–N13": 2.16}, "bader_charge_e": 0.62, "bader_charges_e": {"Ta1": 1.81, "C2": 0.5, "O6": -1.13, "C8": 0.55, "O12": -1.16, "N13": -1.3}, "work_function_eV": {"clean": 4.28, "with_it": 3.34}, "d_band_centre_of_the_bonded_atoms_when_clean_eV": 0.95, "largest_move_of_a_slab_atom_Å": 0.14, "wavenumbers_cm-1": "63i 12 20 32 53 62 87 93 100 130 139 159 168 199 203 429 487 493 605 630 696 756 1004 1088 1128 1134 1140 1150 1365 1420 1427 1436 1438 1443 1457 1485 2905 2907 2957 2969 2975 3014 3304 3311 3420", "structure_Å": "Ta1 0.00 0.00 1.09; C2 0.55 3.90 3.56; H3 1.39 3.56 4.18; H4 0.53 5.00 3.57; H5 -0.39 3.52 4.01; O6 0.75 3.38 2.24; H7 0.01 3.69 1.66; C8 -1.49 0.40 3.94; H9 -2.17 -0.41 4.25; H10 -2.10 1.29 3.69; H11 -0.82 0.65 4.78; O12 -0.74 0.00 2.83; N13 2.05 0.46 1.58; H14 2.49 -0.17 2.26; H15 2.21 1.43 1.88; Ta(s) -1.47 0.17 -1.29; Ta(s) 0.54 -2.47 -0.84; Ta(s) 0.49 2.76 -0.92; N(s) 0.60 0.71 -0.83; Ta(s) 2.71 0.11 -0.46; N(s) -1.01 -1.42 0.13"}}, "run_times": ["a search for a fragment's poses with the learned potential PET-MAD (111 atoms): 1,140 s on 16 vCPUs (Intel Xeon).", "a search for a step's saddles with the learned potential PET-MAD (111 atoms): 2,054 s on 16 vCPUs (Intel Xeon).", "rev-vdW-DF2 search for a saddle and its ends in our DFT code, with the learned potential PET-MAD choosing the steps, 2 runs (111 atoms): 1,204 to 3,731 s each on 16 vCPUs (AMD EPYC).", "rev-vdW-DF2 relaxation of a slab in our DFT code (96 atoms): 72 s on 16 vCPUs (AMD EPYC).", "rev-vdW-DF2 single point on a slab in our DFT code, with a search for lower electronic states, 3 runs (96 to 111 atoms): 88 to 826 s each on 16 vCPUs (AMD EPYC, Intel Xeon).", "r²SCAN+rVV10 single point on a slab in our DFT code, with a search for lower electronic states, 2 runs (96 to 111 atoms): 280 to 826 s each on 16 vCPUs (AMD EPYC, Intel Xeon).", "optB88-vdW single point on a slab in our DFT code, with a search for lower electronic states, 2 runs (96 to 111 atoms): 127 to 179 s each on 16 vCPUs (Intel Xeon).", "RPBE single point on a slab in our DFT code, with a search for lower electronic states, 2 runs (96 to 111 atoms): 103 to 489 s each on 16 vCPUs (Intel Xeon).", "searches for saddles and their ends with a learned potential, and not DFT (111 atoms): 57 s on one shared H100.", "rev-vdW-DF2 force constants of an adsorbate by finite differences in our DFT code, 3 runs (111 atoms): 799 to 1,034 s each on 16 vCPUs (AMD EPYC)."]}